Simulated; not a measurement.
{"formula": "RbBe2PuCl8", "space_group": "R-3", "property": "relaxed structure and formation energy", "method": {"name": "r²SCAN+rVV10", "program": "dft", "known_error": "On compounds of Pa to Cm in our tests, with or without rVV10, it missed over 50 measured formation enthalpies by 0.07 to 0.08 eV per atom and 147 volumes by 2.2% on average."}, "notes": ["A learned potential took the relaxation's first steps, and DFT finished it. No distortion of lower symmetry was looked for, except any that an order of spins or orbitals brings, so the crystal may be unstable against one.", "The values with spin–orbit coupling rest on a further run, with no atom moved and the spins started along c. All the others leave it out. With Pa to Cm we haven't tested the coupling's effect on the formation energy against measurement, and it can differ much between functionals and between programs.", "The hull is built from a list of measured and predicted phases of these elements, in the same method. Most of those were relaxed by a learned potential and then loosely by DFT, which in a few left the potential's cell as it was.", "In our tests the cohesive energies of Th to Cm missed by up to 1 eV per atom.", "The density takes Pu's mass number as 244.", "A label such as Cl1 counts that element's sites, in the structure's order.", "The formation energy is relative to bcc Rb, hcp Be, distorted δ-Pu (not its usual form, antiferromagnetic in r²SCAN+rVV10, unlike the real metal) and Cl₂ molecules.", "Our list of phases has no other structure of this formula, so none was compared.", "A partly filled 5f shell has several states in r²SCAN, and a calculation can end in one that is up to 0.1 eV per atom above the lowest, with another gap and another ranking of the magnetic orders.", "The moments on plutonium are the spins alone, without the orbital moment, which opposes the spin and is usually as large or larger. The real moments on plutonium, and their order, may be quite different, or they may vanish. With five 5f electrons plutonium's real moment is about 1 μB at most, and with six it is zero, so a larger spin here doesn't mean a larger real moment.", "Plutonium has no stable isotope, so this crystal is radioactive.", "With spin–orbit coupling a gap in r²SCAN+rVV10 is usually too narrow, so it needn't be nearer the real one than the gap without.", "r²SCAN+rVV10 can choose the wrong magnetic order, or give one to a crystal that really has none."], "caution": "Some of these results are doubtful; see the notes after them.", "values": {"formation_energy_eV_per_atom": -2.059, "energy_above_hull_meV_per_atom": 46, "cohesive_energy_eV_per_atom": 3.96, "band_gap_eV": 1.04, "gap_is_direct": true, "least_direct_gap_eV": 1.04, "density_g_per_cm3": 3.53, "volume_Å3_per_atom": 24.76, "magnetic_order": "ferromagnetic", "kind_of_order_is_decided_in_this_method": false, "net_moment_μB_per_formula_unit": 5.0, "formation_energy_with_spin_orbit_eV_per_atom": -2.048, "band_gap_with_spin_orbit_eV": 0.91, "dimensions_of_bonding": 3, "is_polar": false, "nearest_neighbours_Å": {"Be–Cl": 1.93, "Pu–Cl": 2.74, "Rb–Cl": 3.54}, "neighbours": {"Rb": "12 Cl (6 at 3.54 and 6 at 3.56 Å) [RbCl₁₂ cuboctahedron]", "Be": "4 Cl (1 at 1.93 and 3 at 2.07 Å) [BeCl₄ tetrahedron]", "Pu": "6 Cl at 2.74 Å [PuCl₆ octahedron]", "Cl1": "1 Be at 1.93 Å and 3 Rb at 3.56 Å", "Cl2": "1 Be at 2.07 Å, 1 Pu at 2.74 Å and 1 Rb at 3.54 Å"}, "lowest_mixture_of_other_formulas": [{"formula": "RbBeCl3", "space_group": "C2/m", "share_of_atoms": 0.417, "formation_energy_eV_per_atom": -2.015, "structure_is_from": "OQMD"}, {"formula": "PuCl3", "space_group": "P6_3/m", "share_of_atoms": 0.333, "formation_energy_eV_per_atom": -2.514, "structure_is_from": "the Materials Project"}, {"formula": "BeCl2", "space_group": "I4_1/acd", "share_of_atoms": 0.25, "formation_energy_eV_per_atom": -1.707, "structure_is_from": "the Materials Project"}], "energy_above_that_mixture_meV_per_atom": 46}, "structure": {"cell": {"a": 6.157, "c": 27.148}, "sites": [["Rb", "3a", 0, 0, 0], ["Be", "6c", 0, 0, 0.2547], ["Pu", "3b", 0, 0, 0.5], ["Cl", "6c", 0, 0, 0.3257], ["Cl", "18f", 0.0171, 0.3208, 0.7732]], "relaxed_in": "r²SCAN+rVV10", "before_relaxation": {"source": "a calculated one from the Alexandria database", "space_group": "R-3", "cell": {"a": 6.237, "c": 30.247}, "sites": [["Rb", "3a", 0, 0, 0], ["Be", "6c", 0, 0, 0.2467], ["Pu", "3b", 0, 0, 0.5], ["Cl", "6c", 0, 0, 0.3111], ["Cl", "18f", 0.0032, 0.3122, 0.7776]]}}, "notes_on_the_results": {"notes": ["Through its 4 Cl, Be shares corners with 3 Pu. Through its 6 Cl, Pu shares corners with 6 Be. That count leaves out Rb.", "The magnetic order is undecided, since the lowest states are too close to rank with confidence.", "The gap depends on the order: in r²SCAN+rVV10 and on the same k-points, another state, with opposed spins and no net moment, has a gap that is 0.05 eV wider.", "A distortion to a lower symmetry strains the crystal by up to 0.3% and shifts atoms by up to 0.01 Å, which is averaged out in the structure that is given. Before that averaging, Pu has 6 Cl (4 at 2.73 and 2 at 2.76 Å).", "The band gap is direct, at the zone-boundary point k = (0, 0.5, 1). Both edges of the gap belong to the majority spin. r²SCAN puts the filled 5f levels of plutonium too high and the empty ones too low, so the real gap may be much wider than r²SCAN's, as it was by 1.5 to 2 eV in our tests of three dioxides. Here k is in the reciprocal axes of the conventional cell."]}, "run_times": {"relaxation_and_ground_state": ["The learned potential PET-OMat, first guess at the structure, which DFT may not use (12 atoms): 6 s on 4 vCPUs (AMD EPYC).", "r²SCAN+rVV10 single point (12 atoms, 32 k-points, spin-polarised): 79 s on 4 vCPUs (Intel Xeon).", "r²SCAN+rVV10 single point, 18 runs (spin-polarised): from 8 s (12 atoms, 98 k-points, light settings) to 9.9 min (24 atoms, 100 k-points) on 16 vCPUs, summing to 27 min.", "r²SCAN+rVV10 relaxation, 3 runs (spin-polarised): from 18 s (12 atoms, 81 k-points, 2 steps) to 8.0 min (24 atoms, 16 k-points, 6 steps) on 16 vCPUs, summing to 9.4 min.", "r²SCAN+rVV10 single point with band energies, 3 runs (12 atoms, spin-polarised): from 54 s (24 k-points, bands at 16 k-points) to 2.6 min (140 k-points, bands at 147 k-points) on 16 vCPUs (Intel Xeon), summing to 5.4 min.", "r²SCAN+rVV10+SOC single point with band energies, 2 runs (12 atoms, 24 k-points): 4.5 min (bands at 16 k-points) and 13 min (with a search for the band edges over many further k-points) on 16 vCPUs (Intel Xeon).", "Together these used 16 vCPU-hours."]}}